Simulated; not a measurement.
{"formula": "Na3Cd2RuO6", "space_group": "C2/m", "property": "electric field gradients and quadrupole couplings", "method": {"name": "r²SCAN", "program": "dft", "known_error": "In our tests on 74 crystals, none a known magnet or with a U, 83 quadrupole couplings lay typically 10% from the measured ones, but small ones can be far off, and in four salts with nearly degenerate d orbitals Fe's Mössbauer splittings were mostly 1.6 to 3 times too large."}, "notes": ["The gradients are for atoms at rest. Vzz is the tensor's principal value of largest size. A coupling is the size of eQVzz/h, for the isotope's tabulated quadrupole moment Q (Stone, IAEA, INDC(NDS)-0833, 2021). A site's number counts its element's sites in the structure's order.", "The remaining notes are on the crystal's structure and ground state.", "r²SCAN can choose the wrong magnetic order, or give one to a crystal that really has none."], "caution": "Some of these results are doubtful; see the notes after them.", "values": {"sites": {"Na1": {"Vzz_1e21_V_per_m2": 1.89, "asymmetry": 0.86, "Vzz_axis": "at 89° to its shortest bond (to O)", "isotope": "23Na", "quadrupole_coupling_size_MHz": 4.76, "highest_NQR_line_MHz": 2.66}, "Na2": {"Vzz_1e21_V_per_m2": -1.1, "asymmetry": 0.19, "Vzz_axis": "at 16° to its shortest bond (to O)", "isotope": "23Na", "quadrupole_coupling_size_MHz": 2.76, "highest_NQR_line_MHz": 1.39}, "Cd": {"Vzz_1e21_V_per_m2": 6.24, "asymmetry": 0.25}, "Ru": {"Vzz_1e21_V_per_m2": -2.28, "asymmetry": 0.3, "isotope": "101Ru", "quadrupole_coupling_size_MHz": 25.4, "highest_NQR_line_MHz": 7.48}, "O1": {"Vzz_1e21_V_per_m2": 5.32, "asymmetry": 0.27, "isotope": "17O", "quadrupole_coupling_size_MHz": 3.29, "highest_NQR_line_MHz": 0.974}, "O2": {"Vzz_1e21_V_per_m2": 5.87, "asymmetry": 0.17, "isotope": "17O", "quadrupole_coupling_size_MHz": 3.64, "highest_NQR_line_MHz": 1.08}}}, "structure": {"cell": {"a": 5.658, "b": 9.763, "c": 5.675, "beta": 109.98}, "sites": [["Na", "2a", 0, 0, 0], ["Na", "4g", 0, 0.3337, 0], ["Cd", "4h", 0, 0.1671, 0.5], ["Ru", "2d", 0, 0.5, 0.5], ["O", "4i", 0.2821, 0, 0.707], ["O", "8j", 0.2162, 0.3552, 0.7158]], "relaxed_in": "r²SCAN", "starting_structure": "a calculated one, made by putting other elements into a structure from the Materials Project or the Crystallography Open Database and relaxing it with the learned potential PET-OMat"}, "ground_state": {"method": "r²SCAN", "program": "dft", "energy_above_hull_meV_per_atom": 12, "magnetic_order": "antiferromagnetic"}, "notes_on_the_results": {"notes": ["The gradients are those of the magnetic state, whose order, uneven filling of the orbitals or slight distortion can give a site a gradient or an asymmetry that the structure's symmetry forbids. Where it makes a site's atoms differ, the largest is given. Vzz runs from +5.65 to +5.87 at O2. An NQR line leaves out the hyperfine field of that order, which would split it.", "Where the asymmetry is near 1, Vzz's sign and axis say little.", "The remaining notes are on the crystal's structure and ground state.", "A non-collinear magnetic order, of which none was calculated, is likely to be lower.", "Without a U, the gap in r²SCAN of a compound with moments on an open d shell can be several times too narrow.", "The ground state leaves out spin–orbit coupling, which is strong on Ru, and can change or remove the moments, and with them the order and any gap."]}, "run_times": {"this_property": ["r²SCAN single point with electric field gradients (24 atoms, 144 k-points, spin-polarised): 69 s on 16 vCPUs (Intel Xeon)."]}}